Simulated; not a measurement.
{"property": "how strain changes a hop's barrier", "host": "θ-Al2O3", "formula": "Al2O3", "defect": "an interstitial Fe", "symbol": "Fe_i", "method": "Plane-wave PAW DFT, in a supercell of 190 sites with one k-point away from Γ, Gaussian smearing of 0.01 eV and no symmetry, at 0 K and without vibrations, dispersion or spin–orbit coupling. The starts are the lowest form and the highest saddle of the lowest path for long-range travel that a search with elastic bands had found in r²SCAN, without strain and with an older build. r²SCAN relaxed the atoms to 0.005 eV/Å without strain, and to 0.01 at each strain of the series. The saddle, to twice those forces, came from a minimum-mode search that tested its curvature and order once but not its ends, and was mostly followed by relaxations across that mode and our own Newton steps along it. HSE06 and PBEsol each moved the atoms again, without strain. Each method has its own lattice and elastic constants, and its cutoff's middle is 570 eV in r²SCAN, 510 eV in HSE06 and 510 eV in PBEsol. Each relaxed cell was searched for lower electronic states, with an open shell's net spin held. A strained one starts from the unstrained structure and magnetic order, so another form may come lower under strain. Dipoles come from the stress less the perfect supercell's, averaged over the defect's own symmetry. Charged formation energies have Kumagai and Oba's correction, with r²SCAN's static permittivity and its slope in the strain. Their dipoles take the band edge's own slope, in place of the program's estimated offset. A barrier is a plain difference of energies.", "known_error": "This kind missed its check against measurements. The main methods missed five measured migration volumes, all small, by 93% of their mean size on average. Only one was in a host with a gap, germanium, where r²SCAN has the right sign but over twice the size. No saddle's anisotropy was checked. A migration volume can depend on the supercell's size, mostly in oxides and Ge. In r²SCAN a larger supercell changed 13 of 77 migration volumes by over 10% and 0.5 Å³, with a median of 19% among those. Ten of them were among the 32 in oxides, and two among the five in Ge.", "definitions": "Strain and stress are positive in tension. The conventional cell's a lies along x and its b in the plane of x and y, and tensors are listed as xx, yy, zz, yz, xz and xy. The elastic dipole is minus the formation energy's slope in the strain, with the atoms' chemical potentials fixed. The relaxation volume is that energy's slope in the pressure, where 1 Å³ is 6.24 meV/GPa. It's the crystal's change of volume at a fixed number of sites. An atom's listed neighbours are only its nearest, and may leave out bonds that are over about a tenth longer. A charged defect's values depend on where its electrons go, and have the Fermi level tied to the valence band's top unless they name the conduction band. Where a strain splits either edge, dipoles and slopes take its mean. The barrier is the saddle's energy over the lowest form's, which needn't lie beside it, and leaves out the defect's formation. The migration dipole is the saddle's less the mean over the lowest form's orientations, and a positive migration volume means that pressure raises the barrier. Under biaxial strain the crystal is a film on the named plane with a free face, and under uniaxial stress a bar along the named direction with free sides, both by linear elasticity.", "notes": ["Another form lay within 0.15 eV of the lowest, and could fall below it under strain.", "This charge needn't be the stable one at a given Fermi level.", "Without strain, one such path runs only along one line, or any equivalent one, and the search found none as low that spreads further.", "All the methods share a supercell and k-point that needn't have the host's symmetry. Where an unpaired electron has nearly equal orbitals to choose from, that can pick one or turn the dipole.", "At a biaxial strain of -2% in r²SCAN, the lowest form may have changed its form, as an atom moved 0.39 Å and its energy is 30 meV higher than the stresses account for.", "At a biaxial strain of -2% in r²SCAN, the saddle may have changed its form, as an atom moved 0.46 Å and its energy is 17 meV lower than the stresses account for."], "host_crystal": {"space_group": "C2/m", "a_b_c_Å": {"r²SCAN": [11.809, 2.91, 5.621], "HSE06": [11.802, 2.908, 5.615], "PBEsol": [11.814, 2.919, 5.635]}, "β_in_r²SCAN_degrees": 104.1, "volume_per_atom_Å3": {"r²SCAN": 9.37, "HSE06": 9.35, "PBEsol": 9.42}, "bulk_modulus_GPa": {"r²SCAN": 203, "HSE06": 203, "PBEsol": 190}, "elastic_constants_in_r²SCAN_GPa": {"C11": 298, "C12": 123, "C13": 147, "C15": -30, "C22": 428, "C23": 71, "C25": 16, "C33": 444, "C35": 17, "C44": 83, "C46": 23, "C55": 113, "C66": 133}, "band_gap_eV": {"r²SCAN": 5.57, "HSE06": 6.6, "PBEsol": 4.55}, "gap_under_pressure_meV_per_GPa": {"r²SCAN": 44.9, "HSE06": 45.4, "PBEsol": 44.9}}, "lowest_form": {"charge": 3, "net_spin_μB": 5, "structure_in_r²SCAN": {"point_group_within_0.04_Å": "m", "in_words": "One Fe has 3 O at 1.82 to 1.90 Å and 1 Al at 2.51 Å, and lies 0.72 Å from a site of Al, which in the perfect crystal has 6 neighbours at a mean 1.93 Å. One Al lies between the sites, with 4 O at 1.74 to 1.86 Å and 1 Al at 2.44 Å. One Al lies between the sites, with 4 O at 1.73 to 1.78 Å. A site of Al, which in the perfect crystal has 4 neighbours at a mean 1.76 Å, is empty, with 3 O at 1.69 to 1.79 Å and 1 O at 1.96 Å from its middle. The largest moments, in μB, are 4.00 on Fe, 0.20 on O, 0.17 on O and 0.17 on O.", "nearest_atoms_Å": ["Al -0.60 -0.01 -0.40", "Al 2.16 0.01 -0.69", "Fe -2.60 0.00 1.11", "O 0.64 0.00 -1.65", "O -0.40 0.00 1.31", "O 2.03 -1.44 0.27", "O 2.04 1.46 0.27", "O -1.69 1.39 -0.61", "O -1.68 -1.41 -0.61", "O -4.14 -0.01 0.13", "O 4.01 0.00 -0.55", "O -2.30 -1.62 2.06", "O -2.30 1.62 2.05", "Al 3.97 0.00 -2.34"]}, "Bader_charges_and_volumes_in_r²SCAN": "Fe +1.78 e and 7.7 Å³; Al +2.58 e and 3.1 Å³; Al +2.56 e and 3.4 Å³; the perfect host's Al +2.59 e and 3.3 Å³; the perfect host's O -1.73 e and 13.4 Å³", "elastic_dipole_eV": {"r²SCAN": [22.0, 14.1, 26.5, 0.0, 2.8, 0.0], "HSE06": [22.5, 13.6, 26.3, 0.0, 2.6, 0.0], "PBEsol": [18.8, 12.5, 26.2, 0.0, 3.1, 0.0]}, "relaxation_volume_Å3": {"r²SCAN": 16.4, "HSE06": 16.5, "PBEsol": 15.9}, "relaxation_volume_with_the_Fermi_level_at_the_conduction_band_Å3": {"r²SCAN": 38.0, "HSE06": 38.3, "PBEsol": 37.5}}, "saddle": {"charge": 3, "net_spin_μB": 5, "structure_in_r²SCAN": {"point_group_within_0.04_Å": "1", "in_words": "One Fe lies between the sites, with 5 O at 1.84 to 2.03 Å and 2 Al at 2.55 to 2.64 Å. One Al lies between the sites, with 5 O at 1.72 to 2.01 Å and 1 Al at 2.42 Å. A site of Al, which in the perfect crystal has 4 neighbours at a mean 1.76 Å, is empty, with 4 O at 1.62 to 1.93 Å from its middle. The host's other largest moves are Al by 0.72 Å, O by 0.35 Å and Al by 0.33 Å. The largest moments, in μB, are 4.00 on Fe, 0.25 on O, 0.16 on O and 0.15 on O.", "nearest_atoms_Å": ["Al 1.12 0.50 -0.49", "Fe -1.08 -0.80 0.19", "O 0.91 -0.99 0.54", "O 1.00 1.81 0.62", "O -0.39 0.25 -1.40", "O -1.46 0.32 1.59", "O 2.95 0.30 -0.23", "O -2.89 -1.11 -0.28", "O 1.74 1.61 -2.04", "O -1.27 -2.41 1.38", "Al 2.97 0.27 -2.02", "Al 0.64 -2.68 0.07", "O 2.71 -2.61 -0.19"]}, "Bader_charges_and_volumes_in_r²SCAN": "Fe +1.79 e and 7.6 Å³; Al +2.58 e and 3.0 Å³", "elastic_dipole_eV": {"r²SCAN": [21.9, 14.5, 21.0, 1.4, -0.7, -2.0], "HSE06": [21.9, 14.5, 20.6, 1.1, -0.2, -2.1], "PBEsol": [19.0, 12.8, 21.1, 1.3, -0.2, -2.0]}, "relaxation_volume_Å3": {"r²SCAN": 15.3, "HSE06": 15.2, "PBEsol": 14.8}, "relaxation_volume_with_the_Fermi_level_at_the_conduction_band_Å3": {"r²SCAN": 36.9, "HSE06": 37.0, "PBEsol": 36.4}}, "hop": {"largest_moves_between_its_ends": "Al by (0.9, -0.1, -0.7) Å", "barrier_eV": {"r²SCAN": 0.64, "HSE06": 0.54, "PBEsol": 0.52}, "migration_dipole_eV": {"r²SCAN": [-0.1, 0.4, -5.4, 1.4, -3.4, -2.0], "HSE06": [-0.6, 0.9, -5.7, 1.1, -2.8, -2.1], "PBEsol": [0.2, 0.2, -5.1, 1.3, -3.3, -2.0]}, "migration_volume_Å3": {"r²SCAN": -1.2, "HSE06": -1.3, "PBEsol": -1.1}, "slopes_of_the_barrier": {"meV_per_%_of_biaxial_strain": {"(0 0 1)": {"r²SCAN": -23, "HSE06": -26, "PBEsol": -23}}, "meV_per_%_of_strain_under_uniaxial_stress": {"[1 0 0]": {"r²SCAN": -3, "HSE06": 0, "PBEsol": -6}}}, "classical_rates_with_an_assumed_prefactor_of_1e13_per_s": {"at_400_°C": {"log10_of_hops_per_s": {"r²SCAN": 8.2, "HSE06": 8.9, "PBEsol": 9.1}, "factor_at_1_GPa_of_pressure": {"r²SCAN": 1.1, "HSE06": 1.1, "PBEsol": 1.1}, "range_of_the_methods_in_decades": 0.9}}}, "agreement_of_the_methods": "Each of the defect's volumes and slopes has 3 methods. Of the 6 that aren't close to zero, they agree on every sign, and their range is a median 3% of the largest size.", "series_in_r²SCAN": {"hydrostatic_pressure": {"volume_change_%": [-1.5, 0.0, 1.5], "pressure_GPa": [3.14, 0.0, -2.97], "lowest_form": {"mean_distance_from_Fe_to_its_3_nearest_O_Å": [1.868, 1.873, 1.878]}, "saddle": {"mean_distance_from_Fe_to_its_5_nearest_O_Å": [1.954, 1.96, 1.966]}, "barrier_eV": [0.618, 0.641, 0.663]}, "biaxial_strain_on_(0 0 1)": {"strain_%": [-2.0, -1.0, 0.0, 1.0, 2.0], "stress_GPa": [-8.51, -4.3, 0.0, 4.27, 8.45], "volume_change_per_unit_strain": 1.5, "lowest_form": {"mean_distance_from_Fe_to_its_3_nearest_O_Å": [1.866, 1.867, 1.873, 1.881, 1.889]}, "saddle": {"mean_distance_from_Fe_to_its_5_nearest_O_Å": [1.955, 1.955, 1.96, 1.966, 1.974]}, "barrier_eV": [0.652, 0.664, 0.641, 0.622, 0.613]}, "uniaxial_stress_along_[1 0 0]": {"strain_%": [-1.0, 0.0, 1.0], "stress_GPa": [-2.09, 0.0, 2.14], "volume_change_per_unit_strain": 0.45, "lowest_form": {"mean_distance_from_Fe_to_its_3_nearest_O_Å": [1.871, 1.873, 1.875]}, "saddle": {"mean_distance_from_Fe_to_its_5_nearest_O_Å": [1.956, 1.96, 1.965]}, "barrier_eV": [0.647, 0.641, 0.641]}}, "run_times": ["r²SCAN relaxation and search for lower states of the perfect supercell, in the DFT code (190 atoms): 121 s on 8 vCPUs (AMD EPYC).", "r²SCAN relaxation and search for lower states, in the DFT code (191 atoms): 257 s on 8 vCPUs (AMD EPYC 9755).", "r²SCAN relaxations and searches for lower states under strain of the perfect supercell, in the DFT code, 3 runs (190 atoms): 175 to 450 s each on 8 vCPUs (AMD EPYC).", "r²SCAN relaxations and searches for lower states under strain, in the DFT code (191 atoms): 1,794 s on 8 vCPUs (AMD EPYC 9755).", "r²SCAN saddle search and search for lower states, in the DFT code (191 atoms): 1,223 s on 8 vCPUs (AMD EPYC 9755).", "r²SCAN saddle searches and searches for lower states under strain, in the DFT code (191 atoms): 3,568 s on 8 vCPUs (AMD EPYC 9755).", "HSE06 relaxation and search for lower states of the perfect supercell, in the DFT code (190 atoms): 25 s on one H200.", "HSE06 relaxation and search for lower states, in the DFT code (191 atoms): 27 s on one H100.", "HSE06 saddle search and search for lower states, in the DFT code (191 atoms): 32 s on one H100.", "PBEsol relaxation and search for lower states of the perfect supercell, in the DFT code (190 atoms): 55 s on 8 vCPUs (AMD EPYC).", "PBEsol relaxation and search for lower states, in the DFT code (191 atoms): 203 s on 8 vCPUs (AMD EPYC 9755).", "PBEsol saddle search and search for lower states, in the DFT code (191 atoms): 284 s on 8 vCPUs (AMD EPYC 9755)."]}